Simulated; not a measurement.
{"reaction": "[ZnH2]2 → 2 ZnH2", "what": "Splitting the dimer of zinc dihydride, in the gas", "about": "Each species is calculated as one uncharged molecule in vacuum, in its lowest form found, whatever its form in a real solid, liquid or vapour. Molecules are chosen to fill series, and some have never been made.", "series": ["Splitting the dimer of MH2, in the gas", "Splitting the dimer of ZnHZ, in the gas", "Splitting the dimer of ZnZ2, in the gas"], "method": {"program": "The DFT code, in Gaussian basis sets, with all electrons and scalar relativity (X2C).", "structures": "Shapes, conformers and spins were searched with the learned potential OrbMol-v2. The lowest few of each spin were then relaxed in PBE0-D3(BJ), which also gave the harmonic vibrations. That used x2c-TZVPPall on C and H, and the energies' basis on other atoms.", "energies": "Single points on those structures, each with a search for lower electronic states, in x2c-TZVPPall (quadruple zeta from K on) with added diffuse functions, and with no counterpoise correction. Open shells are unrestricted, and so is a singlet where that lowers it. Each species has the spin that is lowest in ωB97M-V, which is the main method. ωB97M(2) is a double hybrid.", "CCSD(T)": "On restricted Hartree–Fock orbitals, in x2c-TZVPPall, plus MP2's change on going to x2c-QZVPPall with added diffuse functions. Hf to Hg instead have cc-pwCVTZ-PP and cc-pwCVQZ-PP, with core potentials. The valence is correlated, with any shells just under it, and the rest is frozen. It isn't extrapolated to a complete basis.", "thermal_terms": "An ideal gas at 1 bar, of rigid rotors with PBE0-D3(BJ)'s unscaled harmonic vibrations. The entropy of modes under about 100 cm⁻¹ is damped by Grimme's formula. Only one conformer counts, so entropies and free energies of floppy molecules are rough. All the methods share these terms, and the spin–orbit shift.", "charges_and_bond_orders": "Intrinsic charges and spin populations come from the DFT code's own form of intrinsic atomic orbitals, and bond orders are Wiberg–Mayer indices in similar orbitals.", "spin_orbit_coupling": "Only degenerate radicals' first-order lowering is counted, from their PBE0 orbitals, or for a free atom from the DFT code's built-in PBE atom."}, "check_against_measurements": "This reaction counts as unchecked, as the check had too few cases like it. On 20 measured enthalpies of splitting dimers (halides of Li, Na, K, Al, Ga, In, Sn and Fe, and Al2Me6), ωB97M-V is off by a mean of 5 kJ/mol (3.1%), and passes the marks that were set beforehand.", "check_of_the_search": "Of 139 random reactions that were searched again, with 2.5 times the effort and other random starts, 0 of 263 species and 2 of 32 saddles came out over 4 kJ/mol lower. The largest fall in a barrier was 41 kJ/mol (13%). The reaction enthalpies moved by a mean of 0.1 kJ/mol (0.04%). That leaves out 1 whose repeat hadn't ended.", "products_less_reactants": {"enthalpy_at_298_K_kJ_per_mol": {"ωB97M-V": 44.4, "PBE0-D3(BJ)": 52.4, "r²SCAN-D4": 59.1, "ωB97M(2)": 52.2, "CCSD(T)": 57.4}, "agreement": "The 5 values agree on its sign. They span 15 kJ/mol, or 33% of ωB97M-V's.", "its_parts_kJ_per_mol": {"ωB97M-V electronic energy": 46.7, "spin–orbit shift": 0.0, "PBE0-D3(BJ) zero-point energy": -5.3, "heating to 298 K": 2.9}, "PBE0-D3(BJ)_entropy_at_298_K_J_per_mol_K": 113, "ωB97M-V_Gibbs_energy_at_1_bar_kJ_per_mol": {"298 K": 11, "500 K": -12, "700 K": -34}, "D3(BJ)_dispersion's_part_of_PBE0's_value_kJ_per_mol": 4.8}, "ceilings_on_the_rate": {"method": "A rough ceiling, as no path was searched: the equilibrium constant, times the rate at which the two products would rejoin if every collision of hard spheres 5 Å across did so, and at most kT/h. A barrier to rejoining, a change of spin or the need to line up makes the real rate lower, perhaps by powers of ten. It's the forward rate alone, in the high-pressure limit, so a small molecule at a reactor's pressure can be far slower, and a surface far faster. The rates aren't checked against measurements, and an error of 10 kJ/mol changes one 8-fold at 300 °C. The methods share their entropies, whose error can be tenfold too, and isn't in the spread.", "200 °C": {"log10_of_the_rate_per_s": {"ωB97M-V": 10.5, "PBE0-D3(BJ)": 9.6, "r²SCAN-D4": 8.9, "ωB97M(2)": 9.6, "CCSD(T)": 9.1}, "spread_across_methods_in_powers_of_ten": 1.6, "in_ωB97M-V": {"set_by": "the products' parting", "ΔH_kJ_per_mol": 44, "log10_of_the_prefactor_of_exp(−ΔH/RT)_per_s": 15.4}}, "300 °C": {"log10_of_the_rate_per_s": {"ωB97M-V": 11.3, "PBE0-D3(BJ)": 10.6, "r²SCAN-D4": 10.0, "ωB97M(2)": 10.6, "CCSD(T)": 10.1}, "spread_across_methods_in_powers_of_ten": 1.3, "in_ωB97M-V": {"set_by": "the products' parting", "ΔH_kJ_per_mol": 43, "log10_of_the_prefactor_of_exp(−ΔH/RT)_per_s": 15.3}}, "400 °C": {"log10_of_the_rate_per_s": {"ωB97M-V": 11.9, "PBE0-D3(BJ)": 11.2, "r²SCAN-D4": 10.7, "ωB97M(2)": 11.3, "CCSD(T)": 10.9}, "spread_across_methods_in_powers_of_ten": 1.1, "in_ωB97M-V": {"set_by": "the products' parting", "ΔH_kJ_per_mol": 43, "log10_of_the_prefactor_of_exp(−ΔH/RT)_per_s": 15.2}}}, "species": [{"species": "[ZnH2]2", "name": "zinc dihydride dimer", "formula": "H4Zn2", "spin": "singlet", "starts_relaxed": {"by the learned potential": 40, "by DFT, until clearly higher": 4}, "in_PBE0-D3(BJ)": {"bonds_to_the_centre": [{"ligand": "H", "count": 2, "distances_Å": {"Zn–H": 1.52}, "bond_order": 0.58, "relaxed_force_constant_N_per_m": 228, "ligand's_intrinsic_charge_e": -0.48}, {"ligand": "H", "count": 2, "binds": "bridging", "distances_Å": {"Zn–H": [1.74, 1.74]}, "sum_of_those_bonds'_orders": 0.39, "ligand's_intrinsic_charge_e": -0.65}], "angles_degrees": {"H–Zn–H": [91, 134]}, "distance_between_the_centres_Å": 2.429, "bond_order_between_the_centres": 0.04, "centre's_charge_e": {"intrinsic": 1.13, "Bader": 0.77}, "dipole_moment_D": 0.0, "highest_filled_level_eV": -8.07, "orbital_gap_eV": 6.13, "zero_point_energy_kJ_per_mol": 67.7, "entropy_at_298_K_J_per_mol_K": 289, "strongest_harmonic_infrared_bands_[cm⁻¹,km/mol]": [[486, 103], [708, 166], [1142, 775], [1229, 287], [1973, 230]], "atoms_Å": "Zn 0.000 0.000 0.000; H -0.358 -1.374 -0.540; H -0.924 1.349 0.595; Zn 0.570 2.198 0.862; H 1.494 0.849 0.269; H 0.928 3.574 1.401"}}, {"species": "ZnH2", "name": "zinc dihydride", "formula": "H2Zn", "spin": "singlet", "starts_relaxed": {"by the learned potential": 8, "by DFT, until clearly higher": 3}, "in_PBE0-D3(BJ)": {"bonds_to_the_centre": [{"ligand": "H", "count": 2, "distances_Å": {"Zn–H": 1.527}, "bond_order": 0.51, "relaxed_force_constant_N_per_m": 222, "ligand's_intrinsic_charge_e": -0.51}], "angles_degrees": {"H–Zn–H": [180]}, "centre's_charge_e": {"intrinsic": 1.02, "Bader": 0.73}, "dipole_moment_D": 0.0, "highest_filled_level_eV": -8.05, "orbital_gap_eV": 7.32, "zero_point_energy_kJ_per_mol": 31.2, "entropy_at_298_K_J_per_mol_K": 201, "strongest_harmonic_infrared_bands_[cm⁻¹,km/mol]": [[662, 300], [1944, 315]], "atoms_Å": "Zn 0.000 0.000 0.000; H 1.428 -0.131 0.524; H -1.428 0.131 -0.524"}}], "notes_on_the_results": {"remarks": ["The dimer is bridged by 2 H."]}, "run_times": ["search over shapes, conformers and spins, with the learned potential OrbMol-v2, 2 runs (3 to 6 atoms): 14 to 52 s each on 4 vCPUs (AMD EPYC).", "PBE0-D3(BJ) relaxations and vibrations, in the DFT code, 2 runs (3 to 6 atoms): 23 to 331 s each on 4 vCPUs (AMD EPYC).", "single points in four functionals, with PBE0's charges and bond orders, in the DFT code, 2 runs (3 to 6 atoms): 10 to 59 s each on 4 vCPUs (AMD EPYC).", "CCSD(T) in a triple-zeta basis, and MP2 in a quadruple-zeta one, in the DFT code (6 atoms): 34 s on 8 vCPUs (AMD EPYC).", "CCSD(T) in a triple-zeta basis, and MP2 in a quadruple-zeta one, in the DFT code (3 atoms): 8 s on 4 vCPUs (AMD EPYC)."]}